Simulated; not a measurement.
{"formula": "YAgIn", "space_group": "P6_3/mmc", "property": "plasma frequency and Fermi velocity", "method": {"name": "r²SCAN", "program": "The DFT code and BoltzTraP2 26.3.1", "known_error": "In our tests on 28 metals, its plasma frequencies missed the measured ones by 13% in the median and were mostly too high, most of all in the magnets Fe and FeSn, at 1.7 and 2.6 times the measured."}, "notes": ["BoltzTraP2 interpolated the bands from 14391 irreducible k-points. The sums over the Fermi surface are at 300 K, without spin–orbit coupling. The plasma frequency is Drude's, unscreened. All electrons are taken to have one mean free path λ, which isn't calculated. Correlations that make electrons heavier are left out."], "values": {"plasma_frequency_eV": 5.12, "rms_fermi_velocity_1e5_m_per_s": 6.6, "resistivity_times_mean_free_path_1e-16_ohm_m2": 12.9, "lowest_plasma_frequency_eV": 4.26, "highest_plasma_frequency_eV": 6.51, "resistivity_times_mean_free_path_along_best_axis_1e-16_ohm_m2": 8.14, "resistivity_times_mean_free_path_along_worst_axis_1e-16_ohm_m2": 18.2}, "structure": {"cell": {"a": 4.796, "c": 7.074}, "sites": [["Y", "2a", 0, 0, 0], ["Ag", "2c", "1/3", "2/3", 0.25], ["In", "2d", "1/3", "2/3", 0.75]], "relaxed_in": "r²SCAN", "starting_structure": "a calculated one from the Alexandria database"}, "ground_state": {"method": "r²SCAN", "program": "dft", "energy_above_hull_meV_per_atom": 24, "magnetic_order": "none"}, "notes_on_the_results": {"notes": ["The plasma frequency is 4.26 eV in the ab plane and 6.51 along c, with a root mean square of 5.12. On their own k-mesh, these sums have 0.54 states per eV and atom at the Fermi level.", "The resistivity times λ is 18.2 × 10⁻¹⁶ Ω m² in the ab plane and 8.14 along c, with a harmonic mean of 12.9.", "The remaining notes are on the crystal's structure and ground state.", "The crystal lies 24 meV per atom above another structure of this formula, one built by analogy with a form of YAuIn, in space group P-62m."]}, "run_times": {"this_property": ["r²SCAN single point with band energies, 2 runs (6 atoms, 384 k-points): 7 s (bands at 56 k-points) and 8 s (bands at 144 k-points) on 4 vCPUs (AMD EPYC).", "r²SCAN single point with band energies, 20 runs (6 atoms, 384 k-points): from 5 s (bands at 280 k-points) to 49 s (bands at 1,799 k-points) on 16 vCPUs, summing to 6.3 min.", "BoltzTraP2, band interpolation and Boltzmann transport, 5 runs (6 atoms): from 5 s (6 bands, 56 irreducible k-points) to 30 s (7 bands, 1,960 irreducible k-points) on 4 vCPUs (AMD EPYC), summing to 58 s.", "BoltzTraP2, band interpolation and Boltzmann transport, 2 runs (6 atoms, 7 bands): 3.2 min (5,149 irreducible k-points) and 18 min (14,391 irreducible k-points) on 32 vCPUs (AMD EPYC).", "Together these used 13 vCPU-hours."]}}